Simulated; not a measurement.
{"formula": "LiLaOS", "space_group": "P4/nmm", "property": "spin–orbit splittings at the band edges", "method": {"name": "r²SCAN with spin–orbit coupling", "program": "dft", "known_error": "In our tests on 11 semiconductors with no atom heavier than tellurium, r²SCAN's split-off energies were typically 5% under the measured ones (in Carrier and Wei, arXiv:cond-mat/0403409), while its gaps are usually too narrow, and its spin splittings have had only one test against measurement (Sakano et al., arXiv:1205.3005)."}, "notes": ["The bands, and so the gap, were made self-consistent with spin–orbit coupling, with no atom moved.", "The crystal has an inversion, which with time reversal keeps every level twofold, so no band's spins are split.", "The remaining notes are on the crystal's structure and ground state.", "The gap in r²SCAN is typically 20 to 30% too narrow, by our tests."], "values": {"r²SCAN_gap_without_the_coupling_eV": 3.67, "r²SCAN_gap_with_the_coupling_eV": 3.62, "valence_top_at": "Γ", "conduction_bottom_at": "Γ", "valence_split_off_energy_eV": 0.13, "valence_spin_splitting_meV": 0, "valence_spin_splitting_coefficient_α_eV_Å": 0, "conduction_spin_splitting_meV": 0, "conduction_spin_splitting_coefficient_α_eV_Å": 0}, "structure": {"origin_choice": 2, "cell": {"a": 4.015, "c": 8.755}, "sites": [["Li", "2a", 0.75, 0.25, 0], ["La", "2c", 0.25, 0.25, 0.3573], ["O", "2b", 0.75, 0.25, 0.5], ["S", "2c", 0.25, 0.25, 0.8392]], "relaxed_in": "r²SCAN", "starting_structure": "a calculated one from the Materials Project"}, "ground_state": {"method": "r²SCAN", "program": "dft", "energy_above_hull_meV_per_atom": 0, "magnetic_order": "none"}, "notes_on_the_results": {"notes": ["Without the coupling, the valence edge at Γ has three levels within 67 meV. With it, the second pair of levels there lies 45 meV lower than the first, and the third 162 meV lower. That fits one threefold level which the crystal field has split, with a split-off energy of 127 meV, though the levels' orbitals weren't examined.", "Without the coupling, the conduction edge isn't a threefold level that lies clear of the other bands, so it gets no split-off energy."]}, "run_times": {"this_property": ["r²SCAN+SOC single point with band energies (8 atoms, 64 k-points, with a search for the band edges over many further k-points): 8 s on 16 vCPUs (Intel Xeon)."]}}